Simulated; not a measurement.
{"formula": "Ca3Ga2Ge4O14", "space_group": "C2", "property": "piezoelectric response", "method": {"name": "r²SCAN, from the Berry phases and stresses of strained cells, the Born charges and the vibrations at Γ, at 0 K", "program": "dft", "known_error": "In our tests of r²SCAN on three crystals like wurtzite, d₃₃ was 2 to 20% from the measured one, and a soft crystal's coefficients, or those whose electrons' and atoms' parts largely cancel, can be much further off."}, "notes": ["The coefficients are the independent ones of one domain, in Voigt's notation, with x along a and y in the plane of a and b. e is for a held strain, and d for a free crystal. Both change sign in the inverted crystal.", "The remaining notes are on the crystal's structure and ground state.", "The gap in r²SCAN is typically 20 to 30% too narrow, by our tests."], "caution": "Some of these results are doubtful; see the notes after them.", "values": {"largest_longitudinal_e_C_per_m2": null, "largest_longitudinal_d_pC_per_N": null, "largest_shear_d_pC_per_N": null, "size_of_hydrostatic_d_pC_per_N": null, "largest_longitudinal_g_mV_m_per_N": null, "largest_thickness_coupling_k2_percent": null, "largest_shear_thickness_coupling_k2_percent": null, "largest_clamped_film_e31f_C_per_m2": null, "largest_harvesting_figure_GPa": null, "e_C_per_m2": null, "d_pC_per_N": null}, "structure": {"cell": {"a": 13.868, "b": 8.166, "c": 4.97, "beta": 91.39}, "sites": [["Ca", "2a", 0, 0, 0], ["Ca", "4c", 0.2137, 0.3821, 0.9998], ["Ga", "4c", 0.1141, 0.7143, 0.4829], ["Ge", "2a", 0, 0.5912, 0], ["Ge", "2b", 0, 0.345, 0.5], ["Ge", "4c", 0.1688, 0.0919, 0.4663], ["O", "4c", 0.0351, 0.7608, 0.7634], ["O", "4c", 0.0681, 0.4384, 0.7556], ["O", "4c", 0.0713, 0.2045, 0.3127], ["O", "4c", 0.1095, 0.5579, 0.2168], ["O", "4c", 0.1539, 0.9033, 0.2997], ["O", "4c", 0.1651, 0.089, 0.8101], ["O", "4c", 0.2308, 0.6812, 0.6817]], "relaxed_in": "r²SCAN", "starting_structure": "a calculated one from the Materials Project"}, "ground_state": {"method": "r²SCAN", "program": "dft", "energy_above_hull_meV_per_atom": 31, "magnetic_order": "none"}, "notes_on_the_results": {"notes": ["The numbers that follow are only as calculated, and are too unsure to count as results. A small error in the forces would change the coefficients e by more than a quarter, mostly through the vibration at 35 cm⁻¹. That vibration's kinetic energy is 75% O and 22% Ca.", "Piezoelectric stress coefficients, with x along a and y in the plane of a and b: e₁₄ = 0.08, e₁₆ = 0.34, e₂₁ = 0.47, e₂₂ = −0.20, e₂₃ = −0.11, e₂₅ = −0.25, e₃₄ = −1.48 and e₃₆ = −0.86 C/m². Strain coefficients, for a free crystal, as calculated but too unsure to count: d₁₄ = 0.5, d₁₆ = 8.9, d₂₁ = 5.9, d₂₂ = −4.0, d₂₃ = −1.2, d₂₅ = −3.7, d₃₄ = −35.8 and d₃₆ = −16.6 pC/N.", "Elastic constants, with the atoms free and no field: C₁₁ = 158, C₁₂ = 96.6, C₁₃ = 83.9, C₂₂ = 161, C₂₃ = 74.6, C₃₃ = 242, C₄₄ = 38.5, C₅₅ = 44.8, C₆₆ = 38.0, C₁₅ = −9.1, C₂₅ = 6.4, C₃₅ = 4.5 and C₄₆ = 6.3 GPa.", "The longitudinal e is largest in size along (x, y, z) = (0.18, 0.60, 0.78), at −1.31 C/m². Of that, +0.04 comes from the electrons with the atoms held, and −1.35 from the atoms' shifts, to which the vibration at 35 cm⁻¹ (75% O and 22% Ca, by kinetic energy) gives −1.24.", "The coupling k² of a plate's longitudinal thickness vibration is too unsure to count as a result, since a strain or a vibration is so soft that a small error in its stiffness would change it by more than a quarter. A shear thickness vibration's k² is too unsure to count as a result, since a small error in the forces would change it by more than a quarter.", "A clamped film's transverse coefficient e₃₁,f is too unsure to count as a result, since a small error in the forces would change it by more than a quarter.", "The strain coefficients d are too unsure to count one by one, since together they would change by more than a quarter with C₁₁, C₂₂, … C₆₆ each 1 GPa stiffer and the vibrations stiffer by their likely error. Most of that change comes from the vibrations, the lowest of which is at 35 cm⁻¹. So stiffened, the largest longitudinal d would be 8.6 pC/N and the largest shear coefficient would be 18.8 pC/N. A plate's largest voltage coefficient g is less sensitive, and is 55.4 mV m/N in size, with the field along (x, y, z) = (0.15, 0.80, 0.58). The hydrostatic coefficient, which is the polarisation that an equal pressure on all sides gives, is less sensitive, and is 0.6 pC/N in size. For a field along the polar axis, in whichever sense gives the larger result, the least of the three principal strain coefficients is −4.0 pC/N.", "Those oversensitive figures came out as follows: the longitudinal k² 3.3%, the shear k² 13.6%, e₃₁,f 1.96 C/m², e₃₁,f²/ε 11.7 GPa, the largest longitudinal d 15.8 pC/N and the largest shear coefficient 37.2 pC/N."]}, "run_times": {"this_property": ["r²SCAN DFPT Γ-point phonons, permittivity and Born charges with their ground state (23 atoms, 36 k-points, further k-points of its own for the field's response): 66 s on 16 vCPUs (AMD EPYC).", "r²SCAN single point with Berry-phase polarisation, 9 runs (23 atoms, 45 k-points): 13 s to 1.8 min each on 4 vCPUs, summing to 5.3 min.", "Together these used 39 vCPU-minutes."]}}